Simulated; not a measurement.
{"formula": "Ca3Pd2", "space_group": "R-3", "property": "optical response and colour of a metal", "method": {"name": "r²SCAN", "program": "dft", "known_error": "In our tests on 21 metals, its reflectance near 633 nm missed the measured one by 4 percentage points in the median, but by 19 to 28 in copper, TiN and AuAl₂, and in an earlier test by 38 in VN."}, "notes": ["The spectrum is that of independent particles, without local fields or spin–orbit coupling. The free electrons' damping isn't calculated, but taken as 0.1 eV. The transitions between bands are smeared by 0.1 eV, and their lifetimes, which would smooth peaks and dips, are left out.", "A reflectance is a flat surface's at normal incidence, and the colour is that of its mirror reflection in daylight. They and ε are means over polarisations. The film is free-standing and has that mean ε, and the sunlight is AM1.5G. The sphere is far smaller than the wavelength, and a value for a range is a mean over photon energy.", "The lowest plasmon is taken as the first energy at which ε₁ rises through zero with an ε₂ under 2, or under 5 if that zero is sharp. The strongest peak of energy loss can lie far higher. Over 8 eV ε₁ often grazes zero, so the plasmon can be many eV wide, and another zero could have counted. Its energy hasn't been tested against measurement."], "structure": {"cell": {"a": 8.924, "c": 16.886}, "sites": [["Ca", "3a", 0, 0, 0], ["Ca", "6c", 0, 0, 0.2036], ["Ca", "18f", 0.0119, 0.2616, 0.5933], ["Pd", "18f", 0.0213, 0.6093, 0.5657]], "relaxed_in": "r²SCAN", "starting_structure": "a calculated one from the Materials Project"}, "values": {"unscreened_plasma_energy_of_free_electrons_eV": 2.69, "least_unscreened_plasma_energy_over_polarisations_eV": 2.48, "polarisation_of_plasmon_and_onset": "along c", "lowest_plasmon_eV": 9.64, "interband_onset_eV": null, "reflectance_percent": {"450 nm": 45, "550 nm": 52, "633 nm": 62, "650 nm": 63}, "permittivity_at_633_nm": {"ε1": -7.2, "ε2": 9.2}, "interband_ε2": {"0.5 eV": 70, "0.75 eV": 48, "1 eV": 34, "1.25 eV": 26, "1.5 eV": 17, "2 eV": 8.6, "3 eV": 5.6, "5 eV": 3.6}, "plasmonic_quality_−ε1/ε2_at_633_nm": 0.79, "colour_CIELAB": {"L*": 78, "a*": 5, "b*": 8, "C*": 10}, "sunlight_absorbed_by_an_opaque_piece_percent": 40, "daylight_through_a_10_nm_film_percent": 46, "width_of_hyperbolic_range_eV": 0.0, "absorption_of_a_small_sphere_in_water_um2_per_um3": {"400 to 700 nm": 35, "700 to 1350 nm": 6.3}, "mean_interband_ε2_from_800_to_2500_nm": 36}, "ground_state": {"method": "r²SCAN", "program": "dft", "energy_above_hull_meV_per_atom": 0, "magnetic_order": "none"}, "notes_on_the_results": {"notes": ["The free electrons' plasma energy is 2.69 eV (2.5 across c and 3.1 along c). The plasmon is given for light polarised along c, where the crystal conducts best. With the transitions between bands, the lowest plasmon lies at 9.64 eV, where that polarisation's ε₁ rises through zero and ε₂, with the free electrons' part, is 0.65.", "For light polarised along c, the ε₂ of the transitions between bands is already over 1 at 0.3 eV, the lowest energy that is looked at, so no onset is given. A clear window, in which it stays under 1 just above the plasmon, is looked for only where the plasmon lies under 5 eV.", "At 633 nm, depending on the polarisation, it reflects 61% across c and 65% along c, a contrast of 4 points.", "The absorption of a small sphere of it in water has no strong, clear peak between 0.5 and 5 eV, but rises to 105 μm² per μm³ by 5 eV. The sphere's plasmon needs ε₁ near −3.5 and a small ε₂."]}, "run_times": {"this_property": ["r²SCAN single point with independent-particle optics (15 atoms, 162 k-points, 182 empty bands): 20 min on 16 vCPUs (AMD EPYC)."]}}